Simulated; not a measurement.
{"formula": "Ag3SbS4", "space_group": "I-42m", "property": "relaxed structure and formation energy", "method": {"name": "r²SCAN", "program": "dft", "known_error": "On compounds other than oxides and halides in our tests, it missed measured formation enthalpies by 0.06 eV per atom and volumes by 1.6% on average. Its competing phases and elements may have used any of our builds. Put on one zero, their energies agreed within 0.13 meV per atom in nine of ten, but about one magnetic run in fifty ended in another state."}, "notes": ["A learned potential took the relaxation's first steps, and DFT finished it. No distortion of lower symmetry was looked for, except any that an order of spins or orbitals brings, so the crystal may be unstable against one.", "The values with spin–orbit coupling rest on a further run, with no atom moved. All the others leave it out.", "The hull is built from a list of measured and predicted phases of these elements, in the same method. Most of those were relaxed by a learned potential and then loosely by DFT, which in a few left the potential's cell as it was.", "In our tests the cohesive energies of 22 transition metals missed by 0.4 eV per atom on average, and a compound carries its elements' errors in proportion.", "A label such as Ag1 counts that element's sites, in the structure's order.", "The formation energy is relative to fcc Ag, rhombohedral Sb and orthorhombic S₈.", "r²SCAN puts Cu's and Ag's filled d levels too high, so such a compound's gap is typically 0.6 to 1.1 eV too narrow, and can close."], "caution": "Some of these results are doubtful; see the notes after them.", "values": {"formation_energy_eV_per_atom": -0.177, "energy_above_hull_meV_per_atom": 14, "cohesive_energy_eV_per_atom": 3.05, "band_gap_eV": 0.5, "gap_is_direct": true, "least_direct_gap_eV": 0.5, "density_g_per_cm3": 4.91, "volume_Å3_per_atom": 24.26, "magnetic_order": "none", "formation_energy_with_spin_orbit_eV_per_atom": -0.173, "band_gap_with_spin_orbit_eV": 0.46, "least_direct_gap_with_spin_orbit_eV": 0.46, "dimensions_of_bonding": 3, "is_polar": false, "nearest_neighbours_Å": {"Sb–S": 2.38, "Ag–S": 2.54}, "neighbours": {"Ag1": "4 S at 2.58 Å [AgS₄ tetrahedron, angles 107 to 115°]", "Ag2": "4 S at 2.54 Å [AgS₄ tetrahedron]", "Sb": "4 S at 2.38 Å [SbS₄ tetrahedron]", "S": "1 Sb at 2.38 Å and 3 Ag (2 at 2.54 and 1 at 2.58 Å)"}, "lowest_mixture_of_other_formulas": [{"formula": "Ag3SbS3", "space_group": "P2_1/c", "share_of_atoms": 0.583, "formation_energy_eV_per_atom": -0.218, "structure_is_from": "the Materials Project"}, {"formula": "AgS2", "space_group": "Pa-3", "share_of_atoms": 0.25, "formation_energy_eV_per_atom": -0.08, "structure_is_by_analogy": true}, {"formula": "AgSbS2", "space_group": "C2/c", "share_of_atoms": 0.167, "formation_energy_eV_per_atom": -0.264, "structure_is_from": "the Materials Project"}], "energy_above_that_mixture_meV_per_atom": 14}, "structure": {"cell": {"a": 5.813, "c": 11.484}, "sites": [["Ag", "2a", 0, 0, 0], ["Ag", "4d", 0, 0.5, 0.25], ["Sb", "2b", 0, 0, 0.5], ["S", "8i", 0.2356, 0.2356, 0.3796]], "relaxed_in": "r²SCAN", "before_relaxation": {"source": "a calculated one from the Open Quantum Materials Database", "space_group": "I-42m", "cell": {"a": 5.846, "c": 11.634}, "sites": [["Ag", "2a", 0, 0, 0], ["Ag", "4d", 0, 0.5, 0.25], ["Sb", "2b", 0, 0, 0.5], ["S", "8i", 0.2373, 0.2373, 0.379]]}}, "notes_on_the_results": {"notes": ["With a gap as narrow as this crystal's, r²SCAN can put the wrong valley lowest, as it does in Ge.", "Through its 4 S, each Ag shares corners with 8 Ag (Ag–S–Ag 106 to 108°) and 4 Sb. Through its 4 S, Sb shares corners with 12 Ag.", "Another structure of this formula, one built by analogy with a form of Ag₃AsS₄, in space group Pmn2_1, lies 5 meV per atom below the crystal, which counts as a tie, and has nearly the same volume.", "The relaxed crystal is itself among the listed phases, one built by analogy with a form of Cu₃SbS₄.", "No moments survive from a start with parallel spins.", "The band gap is direct, at Γ."]}, "run_times": {"relaxation_and_ground_state": ["The learned potential PET-MAD, first guess at the structure, which DFT may not use (8 atoms): 12 s on 4 vCPUs (AMD EPYC).", "r²SCAN single point, 4 runs (8 atoms): from 6 s (75 k-points) to 14 s (256 k-points) on 4 vCPUs (AMD EPYC), summing to 37 s.", "r²SCAN relaxation (8 atoms, 5×5×5 k-mesh, 5 steps): 21 s on 4 vCPUs (AMD EPYC).", "r²SCAN single point with band energies, 2 runs (8 atoms, 147 k-points): 10 s (bands at 3 k-points) and 15 s (bands at 70 k-points) on 4 vCPUs (AMD EPYC).", "r²SCAN+SOC single point with band energies (8 atoms, 75 k-points, bands at 8 k-points): 15 s on 4 vCPUs (AMD EPYC).", "Together these used 7.3 vCPU-minutes."]}}